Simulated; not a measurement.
{"step": "RhCp(CO)2* → RhCp(CO)* + CO*", "covered_by": "H*, 20 in the cell, or 12.7 a nm²", "abbreviations": {"Cp": "cyclopentadienyl, C5H5"}, "face": "Rh(111)", "about": "Part of a network of reactions for the thermal atomic layer deposition of Rh on itself. The slab was cut from the crystal at rev-vdW-DF2's lattice (a = 3.811 Å), and is 6.6 Å thick, with its lowest 50% of atoms held. In rev-vdW-DF2's tests of this slab with Cl, CO and an adatom, a finer k-mesh than the energies' moved an energy of adsorption by up to 0.01 eV (0.6%), a wider cell (where the site was the same) by 0.04 eV (2.1%), and more held layers by 0.06 eV (3.0%), where the percentages are of those energies' mean size. The clean slab has no moment in rev-vdW-DF2, but r²SCAN+rVV10 has a magnetic state that is 3 meV an atom lower, which isn't used.", "method": "Plane-wave PAW DFT in our DFT code. rev-vdW-DF2 made the structures and vibrations, from starts that learned potentials proposed, and r²SCAN+rVV10, optB88-vdW and RPBE are single points on those structures. optB88-vdW is close kin to rev-vdW-DF2, so their agreement shows little. RPBE has no dispersion, so it binds large fragments too weakly, to the slab and to each other. A star marks what is adsorbed. Energies are electronic, with no zero-point energy unless they say so. PET-MAD ran with D3 dispersion. The slab is Rh100, with its lowest 50 atoms held, in a cell of 1.57 nm² by 25 Å, with a dipole correction. Its k-mesh is 2×2 shifted for structures and 3×3 for energies, which are extrapolated from a Gaussian smearing of 0.2 eV. Each energy had a search for lower electronic states. rev-vdW-DF2's also tested for a magnet, and the other methods have spin only where it found one. In a bond or a structure the slab's atoms are marked (s) and the layer's (l), and z is from the slab's highest atom under the layer alone. Atoms count as bonded within 1.22 times the sum of their covalent radii plus 0.1 Å, and hollows of different stacking aren't told apart. Wavenumbers are with the slab held still, so by the reduced mass the stretch of a bond to one of its atoms is too low, by up to about half where that atom is much the lighter. The layer is held still too, so the stretch of a heavy atom's bond to one of its light atoms can be several times too low. The layer's copies are spectators, and whatever the equation names is added to them. Every structure has that same count, which stay whole on the slab but are arranged anew, and its energy is taken against the layer alone, as its own search arranged it, which needn't be the lowest way. What is added can squeeze the spectators into the rest of a small cell, which can cost more than on a wide face at this coverage. Only a metal atom that is added, bare or in a complex, may bond to spectators, and not if one of its ligands is their like. Any other bond to one counts as another species, and so as another step. Whether such a layer would form, or last at a process's temperature, isn't tested here. Each reactant and product is at its lowest found, in a cell of its own with the whole layer. But RhCp(CO)2* was sought by landing the free molecule, so a lower form may lie behind a barrier. A path may pass through such a form, and the values still count from the given one.", "the_layer_alone_in_rev-vdW-DF2": {"copies_by_their_bonds": {"H to 3 Rh": 20}}, "search": "The learned potential PET-MAD began 18 scans and 40 guesses with the bonds half made, tried tops in 80 further arrangements of the spectators, and refined the lowest. DFT tried 3 of its lowest paths, and a lower one may exist. Moves between sites, of the spectators too, are taken to be faster than the step.", "known_errors": ["Against 15 barriers of small molecules on Ru, Rh, Ir and NiAl, derived from measurements (three are those of functionals that match molecular beams, one of them RPBE), the mean absolute error was 0.41 eV (46% of the mean size) in rev-vdW-DF2, 0.50 (55%) in r²SCAN+rVV10, 0.35 (39%) in optB88-vdW and 0.16 (18%) in RPBE. On average rev-vdW-DF2 put the 7 from the gas 0.56 eV (77%) too low, the 5 splittings on the surface 0.29 eV (31%) too low and the 3 recombinations 0.28 eV (22%) too high. In rev-vdW-DF2, 29 differences between them of over 0.2 eV (0.87 on average) were 58% off, and 86% had the right sign. So rev-vdW-DF2 missed our pass mark (0.2 eV and 25%, with differences under 50% off and 85% right in sign). RPBE met it. Trends between faces are barely tested. No measured case had a halogen, a precursor or a large ligand, or was on Mo or a silicide.", "In all 26 whole reactions that were checked against tabulated enthalpies (of metal halides, carbonyls and RuO₄), all four methods put the way from the gaseous precursor to the film too far uphill, by a mean 1.6 to 1.9 eV a molecule (47% to 57% of the mean size). Their spread doesn't show this error, and how it's shared among the steps is unknown.", "That check is of clean faces. Among spectators only two values were checked, water's binding among O on Ru and CO's barrier to burning among O on Rh (with 0.44 of a layer, against the measured 0.5), and the mean absolute error was 0.18 eV (20% of the mean size) in rev-vdW-DF2, 0.33 (37%) in r²SCAN+rVV10, 0.18 (21%) in optB88-vdW and 0.27 (30%) in RPBE. These are too few for a pass.", "A lower arrangement may exist. A fragment that is no step's reactant has seldom had such a start.", "Of 161 random states and tops on covered faces, a search twice as long from another seed found one lower by over 0.1 eV for 29 (18%), by 1.12 eV at most, and only a higher one for 25. It found one for 1 of the 2 that had none.", "In 14 random cases with no spin in the narrower cells, VASP's r²SCAN+rVV10 gave the saddles' heights over their two ends within 0.008 eV of this program's on average (1.0% of their mean size), and 0.04 eV at worst."], "outcome": "The top is a saddle that was converged on DFT's forces, with a negative curvature along its mode. DFT relaxations from its two sides gave the structures before and after it. Those could stop at 0.05 eV/Å, so either may be a shelf and no true minimum.", "top_above_the_reactants_eV": {"covered": {"rev-vdW-DF2": 0.11, "r²SCAN+rVV10": 0.11, "optB88-vdW": 0.14, "RPBE": 0.19, "range": "0.08 eV, 58% of their mean size (0.03 eV without RPBE)"}, "clean": {"rev-vdW-DF2": 0.05, "r²SCAN+rVV10": 0.04, "optB88-vdW": 0.05, "RPBE": 0.03}}, "top_above_the_free_molecule_eV": {"covered": {"rev-vdW-DF2": -2.47, "r²SCAN+rVV10": -2.93, "optB88-vdW": -2.45, "RPBE": -0.52, "range": "2.41 eV, 115% of their mean size (0.48 eV without RPBE)", "signs": "agree"}, "clean": {"rev-vdW-DF2": -3.12, "r²SCAN+rVV10": -3.6, "optB88-vdW": -3.13, "RPBE": -1.39}}, "rise_of_the_top_from_the_clean_face_eV": {"rev-vdW-DF2": 0.65, "r²SCAN+rVV10": 0.67, "optB88-vdW": 0.68, "RPBE": 0.87, "range": "0.22 eV, 31% of their mean size (0.03 eV without RPBE)", "signs": "agree"}, "entrance": "PET-MAD pressed the molecule through the layer onto the slab and lifted it off in several ways, and DFT relaxed only the highest point of the lowest one or two, with the height of its centre held and springs that keep its bonds from stretching far, which can raise it. A point whose layer then moved by over 0.8 Å is passed over, so the easiest way in may be lower. It lay 3.4 Å from the slab, and at -0.43 eV against the free molecule in rev-vdW-DF2. So no clear barrier over the gas was seen, but the potential may hide one further in.", "rates": {"about": "By transition-state theory, at kT/h over the highest in free energy of the top and the two sides, with no tunnelling, diffusion or count of equivalent paths. Where two fragments meet, a constant is per site, and is to be multiplied by both coverages. The adsorbate's atoms vibrate harmonically on a rigid slab, with imaginary modes and those under 50 cm⁻¹ raised to that, which understates the entropy of what is loosely bound. They leave out the layer's own vibrations and the entropy of its arrangements. The products apart have no energy here, so no rise to them is counted.", "°C": [200, 300, 400], "forward": {"rev-vdW-DF2_zero_point_change_to_the_top_eV": -0.03, "rev-vdW-DF2_prefactor_over_the_top_at_300_°C_per_s": "6.9e+12", "log10_rate_constant_per_s": {"rev-vdW-DF2": [12.0, 12.2, 12.3], "r²SCAN+rVV10": [12.0, 12.2, 12.3], "optB88-vdW": [11.7, 11.9, 12.1], "RPBE": [11.1, 11.5, 11.7], "range": [0.9, 0.7, 0.6], "range_without_RPBE": [0.3, 0.3, 0.2]}}, "from_the_gas": {"about": "Of an ideal gas that is trapped at every collision, and then either leaves or takes this step, on 15 sites a nm². It assumes a free way to where the path begins, which may be a ready hole in the layer, so the real chance may be orders of magnitude lower.", "collisions_per_site_and_s_at_10_Pa": [5400.0, 4900.0, 4500.0], "log10_chance_per_collision_if_the_way_in_is_free": {"rev-vdW-DF2": [0.0, 0.0, 0.0], "r²SCAN+rVV10": [0.0, 0.0, 0.0], "optB88-vdW": [0.0, 0.0, 0.0], "RPBE": [-0.6, -1.3, -1.8], "range": [0.6, 1.3, 1.8], "range_without_RPBE": [0.0, 0.0, 0.0]}}}, "in_rev-vdW-DF2": {"apart": {"RhCp(CO)2*": "Rh to 3 Rh; C to 1 Rh (×2)"}, "along_the_path": {"before": {"eV_against_the_top_on_the_structures_mesh": -0.08, "parting_Rh1–C12_Å": 2.04, "bonded": "Rh to 3 Rh; C to 1 Rh (×2)"}, "top": {"eV_against_the_top_on_the_structures_mesh": 0.0, "parting_Rh1–C12_Å": 2.17, "bonded": "Rh to 3 Rh; C to 2 Rh; C to 1 Rh"}, "after": {"eV_against_the_top_on_the_structures_mesh": -0.59, "parting_Rh1–C12_Å": 3.27, "bonded": "Rh to 3 Rh; C to 3 Rh; C to 1 Rh"}}, "at_the_top": {"bonds_to_the_slab_Å": {"Rh1–Rh(s)": [2.65, 2.68, 2.71], "C12–Rh(s)": [2.0, 2.38], "C14–Rh(s)": [1.95]}, "own_bonds_Å": {"Rh1–C2": 2.24, "Rh1–C4": 2.29, "C2–C4": 1.44, "Rh1–C6": 2.3, "C4–C6": 1.43, "Rh1–C8": 2.25, "C6–C8": 1.43, "Rh1–C10": 2.25, "C2–C10": 1.43, "C8–C10": 1.43, "Rh1–C12": 2.17, "C12–O13": 1.19, "Rh1–C14": 2.07, "C14–O15": 1.18}, "bader_charge_e": -0.07, "bader_charges_e": {"Rh1": 0.43, "C2": -0.07, "C4": -0.08, "C6": -0.07, "C8": -0.07, "C10": -0.07, "C12": 0.76, "O13": -1.09, "C14": 0.84, "O15": -1.1}, "work_function_eV": {"the_layer_alone": 5.44, "with_it": 4.78}, "wavenumbers_cm-1": "157i 42 50 59 67 104 117 137 158 237 238 273 284 307 317 367 393 438 482 545 548 791 801 801 810 841 899 904 990 998 1038 1040 1105 1246 1320 1328 1400 1411 1721 1806 3132 3141 3147 3152 3163", "to_the_nearest_spectators_Å": ["H7–H(l) 2.67", "H5–H(l) 2.68", "O15–H(l) 2.70"], "structure_Å": "Rh1 0.00 0.00 2.21; C2 0.49 1.32 3.97; H3 1.46 1.79 4.04; C4 -0.67 1.88 3.34; H5 -0.73 2.86 2.87; C6 -1.73 0.93 3.42; H7 -2.73 1.05 3.03; C8 -1.22 -0.23 4.09; H9 -1.77 -1.14 4.29; C10 0.15 0.02 4.46; H11 0.81 -0.67 4.97; C12 2.12 -0.17 1.77; O13 2.93 -0.15 2.64; C14 0.00 -2.06 2.03; O15 -0.01 -2.89 2.86; Rh(s) -1.26 0.69 -0.05; Rh(s) 0.04 -1.70 0.11; Rh(s) 1.44 0.66 0.08; Rh(s) 2.72 -1.64 0.01; H(l) -3.94 2.23 0.96; H(l) 0.05 4.57 0.96; H(l) 0.06 -4.78 0.92"}}, "doubts": ["Some of these results are doubtful; see the notes after them."], "notes_on_the_results": {"doubts": ["On PET-MAD 7 of 64 starts of RhCp(CO)2* on the clean face broke up, so it may split as it lands. Its state is only the lowest that stayed whole."]}, "run_times": ["a search for a fragment's layers with the learned potential PET-MAD (137 atoms): 1,607 s on 16 vCPUs (AMD EPYC).", "anneals by molecular dynamics, and relaxations with a learned potential, and not DFT (120 atoms): 125 s on one shared H100.", "relaxations with a learned potential, and not DFT (120 atoms): 1 s on one shared H100.", "rev-vdW-DF2 relaxation of a slab in our DFT code, 4 runs (120 atoms): 61 to 103 s each on 16 vCPUs (AMD EPYC).", "rev-vdW-DF2 single point on a slab in our DFT code, with a search for lower electronic states, 4 runs (120 to 135 atoms): 41 to 973 s each on 16 vCPUs (AMD EPYC).", "a search for a fragment's poses with the learned potential PET-MAD (115 atoms): 945 s on 16 vCPUs (AMD EPYC).", "a search for a step's saddles with the learned potential PET-MAD, 2 runs (115 to 135 atoms): 1,396 to 1,517 s each on 16 vCPUs (AMD EPYC).", "a search for a fragment's poses among spectators with the learned potential PET-MAD (135 atoms): 998 s on 16 vCPUs (AMD EPYC).", "rev-vdW-DF2 search for a saddle and its ends in our DFT code, with the learned potential PET-MAD choosing the steps (135 atoms): 1,558 s on 16 vCPUs (AMD EPYC).", "r²SCAN+rVV10 single point on a slab in our DFT code, with a search for lower electronic states, 2 runs (120 to 135 atoms): 307 to 350 s each on 16 vCPUs (AMD EPYC).", "optB88-vdW single point on a slab in our DFT code, with a search for lower electronic states, 2 runs (120 to 135 atoms): 83 to 110 s each on 16 vCPUs (AMD EPYC).", "RPBE single point on a slab in our DFT code, with a search for lower electronic states, 2 runs (120 to 135 atoms): 66 to 87 s each on 16 vCPUs (AMD EPYC).", "rev-vdW-DF2 force constants of an adsorbate by finite differences in our DFT code, 3 runs (135 atoms): 903 to 1,060 s each on 16 vCPUs (AMD EPYC)."]}